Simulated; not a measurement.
{"formula": "La7Rh4Ir", "space_group": "Cm", "property": "orbital make-up of the electronic states", "method": {"name": "r²SCAN, with Löwdin's projections of the states", "program": "our DFT code", "known_error": "In our tests on 61 crystals, our DFT code and VASP agreed within 0.05 eV on a centre and 1 point on a share nine times in ten, but another choice of orbitals often changes a share by 10 to 60% of itself, and typically moves a centre by 0.1 eV, or by 0.3 for an early metal's d and 0.7 for a metal's p."}, "notes": ["Our DFT code projects the states on free atoms' orbitals, made orthogonal by Löwdin's method, and our own script averages over energy, so counts and shares are approximate.", "A shell's centre is the mean energy of the middle 80% of its filled states, over all its element's atoms, and its marks are the means around their 10% and 90% points. Its count includes its share of the bonds, so a formally empty shell has one too.", "Energies are from the Fermi level, and states are counted down to −12 eV, or −17 for La 5d. A shell may have gaps between its marks, so its centre is a mean and needn't be a level. Weight in a distant band can pull a mark far out, and the centre too.", "Densities of states are of both spins, and are converged to about 5%, except beside narrow peaks and in dips. Those at the Fermi level are averaged over about 0.1 eV, so beside a steep edge they take in its tail.", "The rest of the states lies in shells that aren't named, such as most elements' outer s, or in no orbital, as between the atoms. Most metals' empty p shells aren't projected on, so their neighbours' counts and shares take in part of that weight.", "The d shell of La is wide enough to take in part of the neighbours' states, so its weight in the filled states and at the Fermi level can be too high.", "The f shell of La is empty in the free atom, so its count is mixed in from other states, and its weight in the filled states and at the Fermi level depends much on the projection.", "These states are calculated without spin–orbit coupling, which would split Ir 5d."], "values": {"filled_shells": {"La 5d": {"electrons_per_atom": 2.1, "centre_eV": -2.15, "lower_mark_eV": -3.4, "upper_mark_eV": -0.4}, "La 4f": {"electrons_per_atom": 0.2, "centre_eV": -2.09, "lower_mark_eV": -3.0, "upper_mark_eV": -0.5}, "Rh 4d": {"electrons_per_atom": 8.4, "centre_eV": -2.39, "lower_mark_eV": -3.1, "upper_mark_eV": -1.8}, "Ir 5d": {"electrons_per_atom": 8.0, "centre_eV": -2.7, "lower_mark_eV": -3.4, "upper_mark_eV": -1.9}}, "states_at_the_fermi_level_per_eV_per_atom": 0.6, "mean_states_per_eV_per_atom_in_ranges_from_the_fermi_level": {"−1.5 to 0 eV": 0.49, "−0.3 to 0 eV": 0.51, "0 to 0.3 eV": 0.67, "0 to 1.5 eV": 1.01}, "shares_at_the_fermi_level_percent": {"La 5d": 63, "Rh 4d": 8, "La 4f": 6, "Ir 5d": 1, "the rest": 22}, "states_at_the_fermi_level_per_eV_per_atom_of_its_element": {"La 5d": 0.65, "La 4f": 0.059, "Rh 4d": 0.14, "Ir 5d": 0.097}}, "structure": {"cell": {"a": 13.684, "b": 4.076, "c": 12.478, "beta": 106.05}, "sites": [["La", "2a", 0, 0, 0], ["La", "2a", 0.0857, 0, 0.5724], ["La", "2a", 0.3052, 0, 0.4259], ["La", "2a", 0.3876, 0, 0.7339], ["La", "2a", 0.5441, 0, 0.2873], ["La", "2a", 0.6985, 0, 0.8388], ["La", "2a", 0.7797, 0, 0.1484], ["Rh", "2a", 0.043, 0, 0.7863], ["Rh", "2a", 0.3469, 0, 0.9677], ["Rh", "2a", 0.7369, 0, 0.6], ["Rh", "2a", 0.9303, 0, 0.364], ["Ir", "2a", 0.1573, 0, 0.2117]], "relaxed_in": "r²SCAN", "starting_structure": "a calculated one from the Alexandria database"}, "ground_state": {"method": "r²SCAN", "program": "our DFT code", "energy_above_hull_meV_per_atom": 24, "magnetic_order": "none"}, "notes_on_the_results": {"notes": ["Within 1.5 eV of the Fermi level the density of states, per eV and atom and averaged over about 0.1 eV, is highest (1.68) at the upper end of that range. Within 1.5 eV of the Fermi level it is lowest (0.22) at −1.00 eV."]}, "run_times": {"this_property": ["Our DFT code, r²SCAN single point with density of states (12 atoms, 243 k-points, 1,734-point k-mesh for the density of states): 3.7 min on 16 vCPUs (AMD EPYC)."]}}